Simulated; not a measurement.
{"formula": "HoPS", "space_group": "Pnma", "property": "large polarons", "method": {"name": "r²SCAN, by Fröhlich's model and Feynman's solution of it, from the band masses, the Born charges and the vibrations at Γ", "program": "our DFT code", "known_error": "In our tests on six simple semiconductors and halides, the electrons' coupling lay within 20% of the value that follows from measurements in five (listed by Devreese, arXiv:cond-mat/0004497) and was half of it in CuCl (whose measured phonon we took from memory), and holes, edges of d or f bands and compounds of Pb, Bi or Po weren't tested; none of those tests used our PAW files with 4f in the core."}, "notes": ["With 4f held in the core, the band edges are those of the other electrons, and the real crystal may have a 4f level between them.", "Masses are in electron masses, at the polar phonons' energy from each band edge, and α is the Fröhlich coupling. The model leaves out short-range forces, which can trap a carrier whatever its α.", "Here k is in the reciprocal vectors of the cell that is given.", "The remaining notes are on the crystal's structure and ground state.", "Ho is calculated as trivalent, with its 4f electrons held in the core, so their moment and levels are left out. Its PAW file is pslibrary's, regenerated with an added f projector that was set by agreement with VASP."], "caution": "Some of these results are doubtful; see the notes after them.", "values": {"electron_frohlich_coupling": 0.513, "electron_polaron_binding_meV": 15, "electron_polaron_mass_m_e": 0.33, "hole_frohlich_coupling": null, "hole_polaron_binding_meV": null, "hole_polaron_mass_m_e": null, "mean_longitudinal_polar_phonon_meV": 29}, "structure": {"cell": {"a": 5.332, "b": 5.298, "c": 16.621}, "sites": [["Ho", "4c", 0.0126, 0.25, 0.1465], ["Ho", "4c", 0.4853, 0.25, 0.8619], ["P", "8d", 0.2066, 0.5372, 0.9973], ["S", "4c", 0.0091, 0.25, 0.3158], ["S", "4c", 0.4866, 0.25, 0.689]], "relaxed_in": "r²SCAN", "starting_structure": "a calculated one from the Materials Project"}, "ground_state": {"method": "r²SCAN", "program": "our DFT code", "energy_above_hull_meV_per_atom": 0, "magnetic_order_without_4f_moments": "none"}, "notes_on_the_results": {"notes": ["ε∞ is 11.19 and ε₀ is 18.4, and 1/ε∞ − 1/ε₀, as a mean over directions, is 0.0352. The longitudinal polar modes that screen most lie between 15 and 35 meV.", "Electrons, at the zone-boundary point k = (0.5, 0, 0): the conductivity mass is 0.29, and α uses ⟨√m⟩² = 0.43, over 2 bands. Summed over the polar modes, α is 0.51, and with a mean phonon of 29 meV the length √(ħ/2mω) is 17.4 Å. The polaron is bound by 15.2 meV, and its mass is 0.33. With the band's anisotropy, the coupling adds to the polaron's mass, to first order, as α = 0.76 would in a round band. By direction and band, the masses run from about 0.083 to 8.6 or more, so one mass stands for them only roughly.", "Holes, at the zone-boundary point k = (0.5, 0, 0.5): the conductivity mass is 0.48, and α uses ⟨√m⟩² = 0.55, over 2 bands. Summed over the polar modes, α is 0.58, and with a mean phonon of 29 meV the length √(ħ/2mω) is 15.3 Å. The polaron is bound by 17.4 meV, and its mass is 0.55. With the band's anisotropy, the coupling adds to the polaron's mass, to first order, as α = 0.81 would in a round band. By direction and band, the masses run from about 0.20 to 10 or more, so one mass stands for them only roughly. None of these numbers for the holes counts as a value, since in r²SCAN another valley at a point near k = (0.29, 0, 0), or a flat stretch of the band, lies within 0.05 eV of their edge, and the model leaves that out.", "Each band within 0.12 eV of an edge is calculated out to 0.4 Å⁻¹ from it, and interpolated smoothly between the calculated directions. The conductivity mass is from the carriers' mean squared speed in those bands, by Boltzmann's weights. Their kT is set to two fifths of the phonons' energy, so that a parabolic band's current would be carried at that energy.", "For the coupling and the range of masses, a band is taken as a parabola in each direction, which understates α and the polaron's mass where it flattens further out. Where it doesn't reach the phonons' energy, the parabola is fitted where it comes nearest to that, and is rough. In the coupling, a split-off band counts by its Boltzmann factor at 300 K, or is left out if it's over 0.04 eV away and flat in some direction. A polaron's mass is the conductivity mass times the factor that Feynman's whole solution gives for the ellipsoid that best fits its band.", "With so narrow a calculated gap, ε∞ and a light band's mass can be far off, and the polarons' values with them.", "The remaining notes are on the crystal's structure and ground state.", "In r²SCAN, a gap as narrow as this crystal's is often half the real one, or less."]}, "run_times": {"this_property": ["Our DFT code, r²SCAN DFPT Γ-point phonons, permittivity and Born charges with their ground state (24 atoms, 100 k-points, 1,536-point k-mesh for the field's response in a reduced basis): 58 min on 16 vCPUs (Intel Xeon).", "Our DFT code, r²SCAN single point with band energies, 5 runs (24 atoms, 50 k-points): from 14 s to 37 s (both of those: bands at 56 k-points) on 16 vCPUs, summing to 1.7 min.", "Together these used 16 vCPU-hours."]}}